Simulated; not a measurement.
{"formula": "Zn2Ge3O8", "space_group": "C2/m", "property": "surface energy and band edges", "of": {"face": "(1 1 0)", "termination": "O, with O at 0.27 Å and Zn at 0.50 Å beneath it as cut"}, "method": {"name": "r²SCAN on a slab, with HSE06 for the band edges that are marked so", "program": "dft", "known_error": "In our tests on ten faces, ionisation energies were on average 0.4 eV off in HSE06 and 0.8 in r²SCAN, and up to 1.1 and 1.7 too low (MgO), and seven faces' affinities 0.3 and 0.4 eV off on average, and up to 0.9 and 1.2; the surface energy is untested."}, "notes": ["The band edges are the crystal's own, and leave out the face's states in the gap.", "The cut breaks 7.3 Ge–O (1.85 Å) and 7.3 Zn–O (2.04 Å) bonds per nm², for the two new faces together.", "The slab is bare and stoichiometric. A learned potential (PET-OMat) chose its cut and starting positions, from which r²SCAN relaxed it, with its middle held. A reconstruction may have been missed.", "The remaining notes are on the crystal's structure and ground state.", "The gap in r²SCAN is typically 20 to 30% too narrow, by our tests."], "caution": "The crystal's structure or ground state is in some doubt; see the notes after the results.", "structure": {"cell": {"a": 9.794, "b": 5.693, "c": 4.926, "beta": 101.47}, "sites": [["Zn", "4i", 0.2929, 0, 0.9027], ["Ge", "2a", 0, 0, 0], ["Ge", "4h", 0, 0.2578, 0.5], ["O", "4i", 0.0993, 0, 0.3664], ["O", "4i", 0.3944, 0, 0.6006], ["O", "8j", 0.1137, 0.2261, 0.8645]], "relaxed_in": "r²SCAN", "starting_structure": "a calculated one from the Alexandria database", "slab": {"atoms": 65, "thickness_A": 24.5, "surface_cell": {"a": 4.93, "b": 5.66, "gamma": 80.1}}}, "values": {"surface_energy_J_per_m2": 1.24, "ionisation_energy_eV": 7.74, "electron_affinity_eV": 4.83, "ionisation_energy_hse06_eV": 8.65, "electron_affinity_hse06_eV": 4.46, "gap_at_face_eV": 2.72, "filled_surface_states_above_valence_top_eV": 0.19, "tensile_surface_stress_averaged_over_directions_N_per_m": 1.7, "outer_atoms_move_out_from_slab_middle_A": {"O": 0.14}}, "ground_state": {"method": "r²SCAN", "program": "dft", "energy_above_hull_meV_per_atom": 34, "magnetic_order": "none"}, "notes_on_the_results": {"notes": ["The remaining notes are on the crystal's structure and ground state.", "Another structure of this formula, one from the Materials Project in space group P4_332, lies 28 meV per atom below the crystal."]}, "run_times": {"this_property": ["The learned potential PET-OMat, first guess at the structure, which DFT may not use (13 atoms): 8 s on 4 vCPUs (AMD EPYC).", "The learned potential PET-OMat, screening and relaxations of candidate slabs, 3 runs (at most 128 atoms): from 2.2 min (1 face) to 5.7 min (13 faces) on 16 vCPUs (AMD EPYC), summing to 10 min.", "r²SCAN relaxation in a fixed cell, 6 runs (cell with vacuum): from 13 s (39 atoms, 12 k-points, 4 steps) to 35 s (78 atoms, 9 k-points, 5 steps) on 16 vCPUs (AMD EPYC), summing to 2.3 min.", "r²SCAN single point, 7 runs (cell with vacuum): from 13 s (39 atoms, 20 k-points) to 33 s (65 atoms, 20 k-points) on 16 vCPUs (AMD EPYC), summing to 2.5 min.", "r²SCAN single point, 5 runs: from 11 s (13 atoms, 96 k-points) to 25 s (39 atoms, 9 k-points, cell with vacuum) on 4 vCPUs (AMD EPYC), summing to 82 s.", "r²SCAN single point with band energies, 3 runs (cell with vacuum): from 56 s (65 atoms, 20 k-points, bands at 28 k-points) to 60 s (65 atoms, 20 k-points, bands at 38 k-points) on 16 vCPUs (AMD EPYC), summing to 2.9 min.", "r²SCAN single point with band energies, 2 runs (13 atoms, bands at 1 k-point): 7 s (50 k-points) and 8 s (64 k-points) on 4 vCPUs (AMD EPYC).", "HSE06 single point (13 atoms, 64 k-points): 8 s on 16 vCPUs (AMD EPYC).", "HSE06 single point, 3 runs (cell with vacuum): from 31 s (39 atoms, 9 k-points) to 74 s (52 atoms, 6 k-points) on 16 vCPUs (AMD EPYC), summing to 2.5 min.", "Together these used 5.6 vCPU-hours.", "These runs were for 3 cuts of its faces together."]}}